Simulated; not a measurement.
{"formula": "Yb2CdSb2", "space_group": "Cmc2_1", "property": "band gap", "method": {"name": "HSE06, without phonons or spin–orbit coupling, but for the values that name the coupling", "program": "dft", "known_error": "In our tests HSE06 closed several narrow gaps, of up to 0.3 eV, and an optical one of 0.75 eV. A zero can also be false where the real crystal has a lower symmetry."}, "notes": ["The remaining notes are on the crystal's structure and ground state.", "r²SCAN binds trivalent Yb too weakly, by about 0.6 eV for each Yb atom beyond its usual error, and divalent YbCl₂ by 0.4, in our tests against measurement."], "caution": "The crystal's structure or ground state is in some doubt; see the notes after the results.", "structure": {"cell": {"a": 4.615, "b": 17.19, "c": 6.99}, "sites": [["Yb", "4a", 0, 0.019, 0], ["Yb", "4a", 0, 0.1954, 0.3054], ["Cd", "4a", 0, 0.3988, 0.179], ["Sb", "4a", 0, 0.1812, 0.8014], ["Sb", "4a", 0, 0.4313, 0.7736]], "relaxed_in": "r²SCAN+rVV10", "starting_structure": "a calculated one from the Materials Project"}, "values": {"band_gap_eV": 0.0, "band_gap_with_spin_orbit_eV": 0.0}, "ground_state": {"method": "r²SCAN+rVV10", "program": "dft", "energy_above_hull_meV_per_atom": 16, "band_gap_eV": 0.0, "band_gap_with_spin_orbit_eV": 0.0, "magnetic_order": "none"}, "notes_on_the_results": {"notes": ["The valence and conduction bands overlap, by at least 0.12 eV.", "When HSE06 is made self-consistent with spin–orbit coupling, any gap is still under 0.05 eV.", "The remaining notes are on the crystal's structure and ground state.", "r²SCAN puts ytterbium's filled 4f states too high, which often closes a gap. In that functional the crystal's electrons nearly fill whole bands, so the real one may well be a semiconductor.", "Spin–orbit coupling takes the ground state's density of states at the Fermi level from 0.25 to 3.37 per eV per atom. So large a change may come from a sharp peak, and is then unreliable."]}, "run_times": {"this_property": ["HSE06 single point with band energies (10 atoms, 48 k-points, bands at 5 k-points): 3.4 min on 16 vCPUs (AMD EPYC).", "HSE06+SOC single point with band energies (10 atoms, 48 k-points, bands at 2 k-points): 15 min on 32 vCPUs (AMD EPYC).", "Together these used 8.9 vCPU-hours."]}}